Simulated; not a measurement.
{"formula": "Sn2O(CN2)", "space_group": "Pccn", "property": "point defect", "of": {"defect": "interstitial Sn"}, "method": {"name": "r²SCAN supercell at one k-point, searched from several starting structures in PBEsol, relaxed in VASP, given its energies by single points in our DFT code, corrected for its size, and set against HSE06's band edges", "program": "VASP 6.6.1 for the supercells' structures, with our DFT code for their energies, our DFT code for the band edges and the permittivity, and pydefect 0.10.1 for the correction", "known_error": "This sort of defect wasn't checked systematically, but donors' levels deeper than 0.1 eV were 0.4 eV from measured ones on average, and anion vacancies' 0.6 eV; formation energies were 0.5 eV off for Schottky and Frenkel pairs, nearly all in halides, and a like calculation of neutral oxygen vacancies was 0.8 eV off. All those tests but the oxygen vacancies' had VASP's energies for the supercells, and not our DFT code's. The cells weren't relaxed again in our DFT code, which would usually change the energies only slightly. A capture's relaxation and emission peak are more sensitive to that."}, "notes": ["Charges from +4 to −2 were calculated, in a supercell of 96 atoms whose images lie 11.1 Å apart. There, at one mean-value k-point, away from Γ, VASP relaxed 27 defect structures with PBEsol, and then, with r²SCAN, the best at each charge that the defect held. A relaxation stops, often at its first step in the second functional, once it is predicted to gain under 4 meV more in the first or 8 meV in the second, and that gain is counted. One that runs out of steps may have up to 50 meV left. The size correction (after Kumagai and Oba) uses a static permittivity of 12 to 69 by axis.", "The remaining notes are on the crystal's structure and ground state.", "The gap in r²SCAN is typically 20 to 30% too narrow, by our tests."], "caution": "Some of these results are doubtful; see the notes after them.", "values": {"host_band_gap_eV": 2.0, "stable_charges": [2, 0, -2], "further_charges_may_be_stable": true, "transition_levels": [{"charges": "+2/0", "above_valence_band_eV": 0.6, "below_conduction_band_eV": 1.39}, {"charges": "0/-2", "above_valence_band_eV": 1.66, "below_conduction_band_eV": 0.34}], "formation_energy_with_fermi_level_at_valence_band_top_eV": {"+4": 1.55, "+3": 1.19, "+2": 0.9, "+1": 1.58, "0": 2.11, "-1": 4.07, "-2": 5.42}, "formation_energy_with_fermi_level_in_mid_gap_eV": 2.11, "growth_for_these_energies": {"chemical_potentials_from_elements_at_0_K_eV": {"Sn": 0.0}, "in_equilibrium_with": ["the phases into which the crystal would decompose, in its place", "elemental Sn"]}, "capture_of_a_carrier": {"charge_before": 2, "captures": "electron", "zero_phonon_line_eV": 1.31, "relaxation_energy_eV": 0.98, "mean_phonon_energy_meV": null, "huang_rhys_factor": null, "classical_barrier_to_nonradiative_capture_eV": null, "emission_peak_if_radiative_eV": null, "emission_width_at_300_K_eV": null}}, "structure": {"cell": {"a": 5.46, "b": 13.506, "c": 5.561}, "sites": [["Sn", "8e", 0.0476, 0.1505, 0.4651], ["C", "4a", 0, 0, 0], ["O", "4c", 0.25, 0.25, 0.2504], ["N", "8e", 0.1231, 0.0665, 0.0874]], "relaxed_in": "r²SCAN", "starting_structure": "a calculated one from the Materials Cloud three-dimensional crystals database, as copied in the data set Massive Atomic Diversity"}, "ground_state": {"method": "r²SCAN", "program": "our DFT code", "energy_above_hull_meV_per_atom": 78, "magnetic_order": "none"}, "notes_on_the_results": {"notes": ["Aligned by the mean electrostatic potential, HSE06's valence-band top lies 0.24 eV below r²SCAN's, and its conduction-band bottom 0.19 eV above r²SCAN's, whose gap is 1.56 eV with the supercell's settings. These values leave out spin–orbit coupling, which hardly changes the ground state's gap. Unless it is said below, a deep level stays put while those edges move, so its depth changes by that edge's shift.", "The formation energies and levels are from single points in our DFT code with r²SCAN, at the same k-point, on the structures that VASP relaxed: the perfect cell's and the defect's at charges of +4, +3, +2, +1, 0, −1 and −2, and also as the trapped electron distorts it. The elements' energies are our DFT code's too, as the chemical potentials are. The structures, the spins, the orbitals that decide which states count and the relaxation that follows a capture are VASP's. So are r²SCAN's own gap and band edges above.", "The level (+2/0) takes more than one electron at once, but there the charge +1 lies 0.08 eV higher, so near that a negative U isn't shown. The level (0/−2) takes more than one electron at once (negative U), and there the charge −1 lies 0.30 eV higher.", "At a charge of +2, it has 1 N at 2.33 Å and 1 O at 2.36 Å. At a charge of 0, it has 4 N at 2.42 to 2.50 Å, 2 Sn at 2.88 Å and 2 C at 2.92 Å, and 2 Sn atoms have moved 1.1 Å away from it. At a charge of −2, it has 4 N at 2.36 to 2.57 Å, and 2 Sn atoms have moved 1.0 to 1.3 Å away from it.", "At a charge of +4 it or the atoms near it can rearrange, but the best such structure that was found misses being stable by 0.65 eV where it comes nearest: it has 1 O at 2.25 Å and 1 N at 2.27 Å, and one Sn atom has moved 0.8 Å away from it.", "By these energies the crystal can't form from N₂ and O₂ at 1000 K and 1 bar (−1.03 eV for N and −1.10 eV for O), so, of the growths that its competing phases allow, the one that needs the least of those gases is taken, whether or not it is the best. These energies put the crystal 73 meV per atom above its competing phases of other formulas, so it is taken as level with them, which narrows the chemical potentials' range or fixes them.", "At a charge of +2 the defect can capture an electron from the conduction-band bottom, which frees 1.31 eV. The atoms then rearrange, by 29.9 amu^½ Å in mass-weighted distance, and give 0.98 eV to phonons, so the emission peaks at 0.34 eV. Of that relaxation, 0.19 eV is the correction for the cell's size, mostly for the ions' polarisation beyond it. The motion and its forces are only those within the cell. An atom moves by 1.5 Å or more, so that distance is too long if a like site lies nearer. By the forces that set off that motion, the phonons' mean energy is 33 meV, and so the Huang–Rhys factor is 29. That makes the band 0.42 eV wide at half its height in the cold, and 0.56 eV at 300 K. The two states' parabolas cross 0.03 eV up, which is the classical barrier to capture without light. Any error in HSE06's gap passes into these energies. This capture is at the level (+2/+1), 0.68 eV above the valence-band top and 1.31 eV below the conduction-band bottom. That isn't among the levels above, since the state at a charge of +1 misses being stable by 0.08 eV where it comes nearest. In that state, with one unpaired electron and 64% of the atoms' spin on five Sn, it has 4 N at 2.40 to 2.49 Å, 2 Sn at 2.89 Å and 2 C at 2.92 Å, and 2 Sn atoms have moved 1.1 Å away from it. One pair of parabolas doesn't describe so long a move, so the phonons' energy, the Huang–Rhys factor and the barrier can't be trusted. By these energies so much of what the capture frees goes to phonons that it would hardly give light, so its peak and width are only for information. In our tests in GaN, this method's emission peaks were 0.15 to 0.9 eV too low.", "No growth is in equilibrium with so unstable a crystal. Its own atoms' chemical potentials are on average 0.07 eV higher than those that are used, and one element's may be many times that, which would shift the formation energies, but not the levels.", "At a charge of +3, where it isn't stable, the last carriers may be the band's own, which only so small a cell holds near the defect. Each charge's spin was chosen at a k-point that splits degenerate levels, and in PBEsol unless another came close there, so a higher one may be the true one. Only its likeliest places were calculated, so a lower one may have been missed. Only the nearest neighbours are listed, so longer bonds may be left out."]}, "run_times": {"this_property": ["Our DFT code, r²SCAN single point (24 atoms, 24 k-points): 17 s on 4 vCPUs (AMD EPYC).", "Our DFT code, HSE06 single point with band energies (24 atoms, 24 k-points, bands at 3 k-points): 3.6 min on 16 vCPUs (AMD EPYC).", "Our DFT code, r²SCAN single point with band energies (24 atoms, 64 k-points, bands at 4 k-points): 27 s on 4 vCPUs (AMD EPYC).", "Our DFT code, r²SCAN DFPT Γ-point phonons, permittivity and Born charges with their ground state (24 atoms, 40 k-points, further k-points of its own for the field's response): 1.8 min on 16 vCPUs (AMD EPYC).", "Our DFT code, r²SCAN DFPT Γ-point phonons with their ground state (24 atoms, 168 k-points): 3.5 min on 16 vCPUs (AMD EPYC).", "pydefect, finite-size charge corrections, 39 runs: 2 to 7 s each on 4 vCPUs, summing to 1.9 min.", "Our DFT code, r²SCAN single point, 9 runs (1 k-point): from 41 s (97 atoms, charged cell) to 5.5 min (97 atoms, spin-polarised, charged cell) on 4 vCPUs (Intel Xeon), summing to 22 min.", "Our DFT code, r²SCAN single point with band energies (24 atoms, 64 k-points, bands at 14 k-points): 40 s on 4 vCPUs (Intel Xeon).", "Its runs, timed or not, include those on the perfect crystal, and any on an element, but not those behind its hull of competing phases."]}}